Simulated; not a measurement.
{"formula": "BaSrYSbO6", "space_group": "F-43m", "property": "Mössbauer parameters", "of": {"nucleus": "121Sb"}, "method": {"name": "r²SCAN", "program": "dft", "known_error": "In our tests its isomer shifts missed 16 measured ones by 0.5 mm/s on average, and its quadrupole couplings missed 83 measured ones of various elements, three of them Sb's, by 10% in the median."}, "notes": ["The parameters are for atoms at rest. Velocities are for the γ ray of 37.13 keV.", "The isomer shift is against InSb, from the density at the nucleus by a straight line that is fitted to the measured shifts of 16 sites. In our tests that line put InSb itself at +0.47 mm/s, and not at zero. How well it ranks similar crystals hasn't been tested.", "The values leave out spin–orbit coupling.", "The remaining notes are on the crystal's structure and ground state.", "The gap in r²SCAN is typically 20 to 30% too narrow, by our tests."], "values": {"sites": {"Sb": {"isomer_shift_mm_per_s": 8.61, "quadrupole_coupling_mm_per_s": 0}}}, "structure": {"cell": {"a": 8.373}, "sites": [["Ba", "4a", 0, 0, 0], ["Sr", "4b", 0.5, 0.5, 0.5], ["Y", "4c", 0.25, 0.25, 0.25], ["Sb", "4d", 0.75, 0.75, 0.75], ["O", "24g", 0.5135, 0.25, 0.25]], "relaxed_in": "r²SCAN", "starting_structure": "a calculated one from the Materials Project"}, "ground_state": {"method": "r²SCAN", "program": "dft", "energy_above_hull_meV_per_atom": 27, "magnetic_order": "none"}, "notes_on_the_results": {"notes": ["By Löwdin's projections, Sb's valence shell holds 0.93 s and 1.80 p electrons. These counts move charge from anions to cations, so they compare only between sites with like neighbours, and to about 0.03 electron. In a few test crystals an s electron was worth about −19 mm/s of shift, and a p electron +1.", "The remaining notes are on the crystal's structure and ground state.", "Another structure of this formula, one from the Materials Project in space group P222, lies 12 meV per atom below the crystal."]}, "run_times": {"this_property": ["r²SCAN single point with electric field gradients (10 atoms, 7×7×7 k-mesh): 9 s on 4 vCPUs (AMD EPYC).", "r²SCAN single point (10 atoms, 7×7×7 k-mesh): 10 s on 4 vCPUs (AMD EPYC).", "Together these used 76 vCPU-seconds."]}}